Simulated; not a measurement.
{"formula": "V3O5F", "space_group": "Pm", "property": "Bader charges", "method": {"name": "r²SCAN+U (U = 1 eV on V), with Bader's analysis of the density", "program": "our DFT code", "known_error": "In our tests on over 100 crystals, our DFT code's and VASP's mean charges of an element differed by 0.01 e in the median, and by about 0.3 e at most, in perchlorates, where our DFT code's match a calculation with all the electrons."}, "notes": ["Sites are numbered by element in the order of the structure's list, and are given only where an element's atoms differ by 0.05 e or more.", "A Bader charge is not an oxidation state: in a salt it's usually smaller, and in an alloy it also counts how the atoms share the space.", "Our own script averages the atoms' charges, and gives any maximum of the density on a bond between two like atoms of a non-metal or metalloid to those atoms.", "The remaining notes are on the crystal's structure and ground state.", "In our tests on oxides, the gap in r²SCAN with a U missed measured ones by 0.5 eV on average, and was about as often too wide as too narrow.", "r²SCAN+U can choose the wrong magnetic order, or give one to a crystal that really has none."], "caution": "The crystal's structure or ground state is in some doubt; see the notes after the results.", "values": {"mean_charges_e": {"V": 2.16, "O": -1.14, "F": -0.77}, "charges_of_unlike_sites_e": {"V1": 2.04, "V2": 2.2, "V3": 2.2, "V4": 2.24, "V5": 2.04, "V6": 2.23, "O1": -1.16, "O2": -1.13, "O3": -1.16, "O4": -1.11, "O5": -1.15, "O6": -1.11, "O7": -1.17, "O8": -1.14, "O9": -1.14, "O10": -1.14}, "mean_basin_volumes_Å3": {"V": 7.2, "O": 11.8, "F": 11.0}}, "structure": {"cell": {"a": 6.362, "b": 3.003, "c": 10.106, "beta": 108.27}, "sites": [["V", "1a", 0, 0, 0], ["V", "1a", 0.326, 0, 0.6525], ["V", "1a", 0.6417, 0, 0.3007], ["V", "1b", 0.1564, 0.5, 0.3266], ["V", "1b", 0.4567, 0.5, 0.9766], ["V", "1b", 0.8349, 0.5, 0.6733], ["O", "1a", 0.073, 0, 0.1976], ["O", "1a", 0.2079, 0, 0.4586], ["O", "1a", 0.4118, 0, 0.8479], ["O", "1a", 0.55, 0, 0.1202], ["O", "1a", 0.8731, 0, 0.7928], ["O", "1b", 0.1033, 0.5, 0.6563], ["O", "1b", 0.1799, 0.5, 0.9929], ["O", "1b", 0.4452, 0.5, 0.3243], ["O", "1b", 0.515, 0.5, 0.6511], ["O", "1b", 0.8413, 0.5, 0.3273], ["F", "1a", 0.7446, 0, 0.5274], ["F", "1b", 0.7803, 0.5, 0.9926]], "relaxed_in": "r²SCAN+U (U = 1 eV on V)", "starting_structure": "a calculated one from the Materials Project"}, "ground_state": {"method": "r²SCAN+U", "program": "our DFT code", "energy_above_hull_meV_per_atom": 18, "magnetic_order": "ferromagnetic"}, "notes_on_the_results": {"notes": ["The remaining notes are on the crystal's structure and ground state.", "The crystal lies 18 meV per atom above another structure of this formula, one from the Materials Project in space group Pmn2_1."]}, "run_times": {"this_property": ["Our DFT code, r²SCAN+U single point with Bader charges (18 atoms, 192 k-points, spin-polarised): 46 s on 16 vCPUs (AMD EPYC)."]}}